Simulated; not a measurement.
{"formula": "Hg4BeSe5", "space_group": "I-4", "property": "quasiparticle band gap", "method": {"name": "G₀W₀ from HSE06, without phonons or spin–orbit coupling, but for the values that name the coupling", "program": "dft", "known_error": "In our tests on six crystals whose gaps in r²SCAN are too narrow to start from, G₀W₀ from HSE06 without spin–orbit coupling was 0.1 to 0.5 eV wider than the measured gap."}, "notes": ["For the gap with spin–orbit coupling, each band edge is moved as the coupling moves it in r²SCAN.", "The DFT code gives the quasiparticle levels, and our own scripts extrapolate them in plane waves and k-points and interpolate them onto a denser mesh of k-points."], "values": {"band_gap_eV": 0.84, "gap_type": "direct", "valence_top_at": "Γ", "conduction_bottom_at": "Γ", "least_direct_gap_eV": 0.84, "numerical_error_eV": 0.06, "quasiparticle_weight_at_valence_top": 0.76, "quasiparticle_weight_at_conduction_bottom": 0.79, "gap_between_the_same_states_in_HSE06_eV": 0.62, "gap_between_the_same_states_with_bare_exchange_eV": 5.2, "band_gap_with_spin_orbit_eV": 0.74, "least_direct_gap_with_spin_orbit_eV": 0.74}, "structure": {"cell": {"a": 9.336, "c": 5.957}, "sites": [["Hg", "8g", 0.1011, 0.2874, 0.4983], ["Be", "2a", 0, 0, 0], ["Se", "2c", 0, 0.5, 0.25], ["Se", "8g", 0.0843, 0.8201, 0.789]], "relaxed_in": "r²SCAN+rVV10", "starting_structure": "a calculated one, made by putting other elements into a structure from the Materials Project or the Crystallography Open Database and relaxing it with the learned potential PET-OMat"}, "ground_state": {"method": "r²SCAN+rVV10", "program": "dft", "energy_above_hull_meV_per_atom": 35, "band_gap_eV": 0.12, "band_gap_with_spin_orbit_eV": 0.0, "magnetic_order": "none"}, "notes_on_the_results": {"notes": ["On 125 k-points, with the screening and the empty bands cut off at 100 eV, G₀W₀'s gap is an unconverged 0.72 eV. Extrapolating the mesh, from 45 and 125 points, changes that by +0.04 eV. Extrapolating the basis, by runs with harder PAW files and cutoffs of up to 260 eV on a coarser mesh, and by a remainder that is fitted to higher cutoffs in small cells, changes it by +0.07 eV. The numerical error is about ±0.06 eV, mostly from the basis.", "With the coupling, r²SCAN's least direct gap is 0.07 eV. Its bands are taken not to be inverted, since the states on the gap's two sides don't exchange their weights on the elements."]}, "run_times": {"this_property": ["G₀W₀@HSE06 quasiparticle energies with their ground state, 4 runs (10 atoms): from 31 s (3 k-points, 716 bands, 105 eV screening cutoff) to 1.7 min (3 k-points, 2,553 bands, 260 eV screening cutoff) on 16 vCPUs (AMD EPYC), summing to 3.6 min.", "G₀W₀@HSE06 quasiparticle energies with their ground state, 2 runs (10 atoms, 670 bands, 100 eV screening cutoff): 44 s (45 k-points) and 2.2 min (5×5×5 k-mesh) on 60 vCPUs (Intel Xeon).", "G₀W₀@HSE06 quasiparticle energies with their ground state (10 atoms, 3 k-points, 670 bands, 100 eV screening cutoff): 43 s on 4 vCPUs (AMD EPYC).", "r²SCAN+rVV10 single point with band energies (10 atoms, 96 k-points, bands at 9 k-points): 16 s on 4 vCPUs (AMD EPYC).", "r²SCAN single point, 2 runs (10 atoms): 8 s (32 k-points) and 15 s (160 k-points) on 4 vCPUs (AMD EPYC).", "r²SCAN single point with band energies (10 atoms, 96 k-points, bands at 91 k-points): 10 s on 16 vCPUs (AMD EPYC).", "r²SCAN single point with band energies, 2 runs (10 atoms, 96 k-points, bands at 3 k-points): 10 s each on 4 vCPUs (AMD EPYC).", "r²SCAN+SOC single point with band energies, 2 runs (10 atoms, 81 k-points): 15 s (bands at 6 k-points) and 20 s (with a search for the band edges over many further k-points) on 16 vCPUs (AMD EPYC).", "r²SCAN single point with band energies (10 atoms, 81 k-points, bands at 6 k-points): 16 s on 4 vCPUs (AMD EPYC).", "Together these used 4.2 vCPU-hours."]}}